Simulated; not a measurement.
{"film": "densified amorphous SiO₂", "guest": "Al", "charge": "+1", "method": "Plane-wave PAW DFT in our DFT code, at Γ, in fixed periodic cells with one added atom of the guest. Many starts were proposed by a learned potential, and r²SCAN found every structure here, with a cutoff of 330 eV, coarse grids and a held total spin. Energies are single points at those structures, with a free spin and the program's search for lower electronic states, in r²SCAN, r²SCAN+rVV10 and PBEsol at 570 eV, and in HSE06 and DD-PBE0 at 510 eV. (The cutoffs are smooth, and the program's warnings quote their upper ends, 10% higher.) Another method may prefer another site, spin or path than r²SCAN's. DD-PBE0 is PBE0 with 1/ε∞ of exact exchange, here 0.43. A full shell with a wide gap was tested for a magnetic state only in r²SCAN. There is no spin–orbit coupling, and no thermal or zero-point term. A cell's highest filled and lowest empty Kohn–Sham levels are given where they lie at the guest, shifted for its images, which can put them outside the gap.", "cells": "The film is modelled by 5 periodic cells, with no surface, which were chosen from 12 for a low energy and a wide gap. Each was built from chosen groups, with no dangling bond, by Wooten, Winer and Weaire's bond switching on our own rough springs, at a chosen 2.7 g/cm³, so its chemistry is assumed, and a deposited film has more defects. The learned potential PET-MAD-S 1.6 then relaxed each, with or without a brief anneal, and kept whichever of 40 or more local disturbances lowered it, and r²SCAN+rVV10 relaxed it to zero stress. This record uses 2 of them.", "check_against_measurements": "This film and charge haven't been checked. In the method's main check, which it missed, singly charged ions' barriers in SiO₂ and As₂Se₃ were about a quarter too low. Six looser comparisons were from 56% too low to 31% too high, and four disputed or doubtful measurements were missed by factors of 2 to 9.", "known_errors": "Cells' barriers scatter by a median 21% of their mean. A missed chain leaves a barrier too high, and a missed site too low. Searched twice as hard from another seed, 11 barriers under 2.8 eV moved by a mean of 7% (37% at worst). Higher ones are usually too high: 11 moved by a mean of 12% (39% at worst), mostly downwards. The RPA, at r²SCAN's structures, differed from 113 full shells' barriers by a mean of 4%, and VASP's r²SCAN from 14 barriers by 1%. In cells four times as large, 9 barriers at charge +1 moved by a mean of 1.4%, and 3 other saddles weren't found again. Real films have rarer and deeper traps, and other defects, than a few small cells do.", "film_alone": {"atoms_in_a_cell": {"Si": 40, "O": 80}, "density_g_per_cm3": 2.57, "r²SCAN_permittivity_at_Γ_as_a_median_of_three_cells": {"static": 4.32, "optical": 2.33}, "gap_at_Γ_eV": {"r²SCAN": 6.37, "r²SCAN+rVV10": 6.26, "PBEsol": 5.62, "HSE06": 7.54, "DD-PBE0": 10.23}}, "definitions": "A cell's barrier is the highest top on the lowest chain of hops found that takes the guest from its lowest site to a site at least 10 Å away, and counts from the lowest site. The search, in r²SCAN, pulled the guest from the low sites in many directions, ran elastic bands between some of them, converged the saddles that mattered, and relaxed to both sides of each. The other methods were run only at the first site and r²SCAN's one or two highest tops, so they can miss their own highest. It's that atom's own barrier, with no field and no other defect. The charge is the whole cell's, and the barrier has no correction for its images. The film's strain energy is that of its atoms as they stand, with the guest taken away, over the untouched film. Its lasting change compares the last site with the first, each emptied and relaxed. Two of the film's atoms count as bonded up to 0.33 Å over their covalent radii's sum, unless both are Si, Ge, B or P and they share two or more N, O or C neighbours. A bond is listed as broken or made only if their distance also changes by over 0.5 Å, and a metal's contacts with metals, Si or Ge aren't listed.", "this_charge's_mean_energy_over_the_stablest_at_mid-gap_eV": {"r²SCAN": 0.0, "HSE06": 0.0}, "mean_barrier_eV": {"r²SCAN": 2.56, "r²SCAN+rVV10": 2.54, "PBEsol": 2.21, "HSE06": 2.57, "DD-PBE0": 2.76}, "methods_spread_percent_of_r²SCAN's": 21, "methods_agree_on_the_cells'_order": true, "rates": {"about": "log₁₀ of the rate a second of such a move, from each method's mean barrier, with an assumed prefactor of 10¹³ a second, no field, and the film and the charge unchanged. An error of 0.2 eV is 1.5 powers of ten at 400 °C.", "100 °C": {"r²SCAN": -21.6, "r²SCAN+rVV10": -21.3, "PBEsol": -16.8, "HSE06": -21.7, "DD-PBE0": -24.3, "r²SCAN's_slowest_and_fastest_cells": [-23.4, -19.9]}, "400 °C": {"r²SCAN": -6.2, "r²SCAN+rVV10": -6.0, "PBEsol": -3.5, "HSE06": -6.2, "DD-PBE0": -7.7, "r²SCAN's_slowest_and_fastest_cells": [-7.2, -5.2]}}, "by_cell": {"cell 1": {"search": "3 paths that a learned potential proposed, 346 pulls (12 of them drawing together atoms of the film that had lost a bond) and 27 bands met 129 sites and 33 converged saddles, in 11,624 force calls, of which the last 3,776 gained little or nothing.", "barrier_eV": {"r²SCAN": 2.69, "r²SCAN+rVV10": 2.64, "PBEsol": 2.36, "HSE06": 2.76, "DD-PBE0": 3.07, "RPA on r²SCAN's orbitals, at Γ only, with a screening cutoff of 400 eV": 2.81}, "r²SCAN": {"lowest_site": {"film's_bonds_changed": {"broken": {"Si–O": 1}}, "neighbours_Å": "O 1.71, O 1.92, O 1.95, Si 2.46", "guest's_Bader_charge_e": 2.39, "cell's_moment_μB": 0, "highest_filled_level": {"over_the_film's_valence_edge_eV": 0.24, "share_on_the_guest": 0.24}, "lowest_empty_level": {"over_the_film's_valence_edge_eV": 5.24, "share_on_the_guest": 0.33}, "film's_strain_energy_eV": 6.46, "atoms_within_3.6_Å_of_the_guest_xyz": "O -0.29 0.26 -1.66; O -1.81 0.39 0.51; O 0.91 1.52 0.80; Si 2.09 -1.24 0.37; Si 0.76 -0.13 -2.82; O -1.17 -0.77 2.59; O -1.02 2.74 -0.36; Si 0.51 3.00 0.04; Si -2.37 1.95 0.00; O 2.63 -0.30 1.64; Si -2.52 -0.49 1.78; Si 2.32 1.27 1.77; O 1.20 -1.69 -2.66; O 1.99 0.90 -2.72; O 3.32 -1.03 -0.70; O 2.06 -2.81 0.74"}, "highest_top": {"distance_from_the_lowest_site_Å": 6.7, "film's_bonds_changed_since_then": {"made": {"Si–O": 1}}, "neighbours_Å": "O 1.85, O 2.07, O 2.08", "guest's_Bader_charge_e": 1.58, "cell's_moment_μB": 0, "highest_filled_level": {"over_the_film's_valence_edge_eV": 1.56, "share_on_the_guest": 0.45}, "lowest_empty_level": {"over_the_film's_valence_edge_eV": 4.37, "share_on_the_guest": 0.37}, "film's_strain_energy_eV": 3.35, "atoms_within_3.6_Å_of_the_guest_xyz": "O 1.23 1.37 -0.12; O 1.24 -1.30 1.04; O 0.77 -1.38 -1.35; Si -0.41 2.30 -0.99; Si 2.10 -1.66 -0.37; O -2.56 -1.66 -0.35; Si 1.90 2.27 1.08; O -1.84 1.96 -1.68; O 3.19 -0.55 -0.64; Si -0.10 -2.18 -2.58; O -0.77 3.38 0.16; O 0.71 2.69 2.08; Si 1.03 -2.26 2.43; O -0.11 -1.49 3.27"}, "hops": [{"top_eV": 2.58, "neighbours_at_the_top_Å": "O 1.93, O 1.95", "next_site_eV": 1.75, "neighbours_there_Å": "O 2.07", "guest_moves_Å": 2.4, "film's_largest_move_Å": 1.6}, {"top_eV": 2.43, "neighbours_at_the_top_Å": "O 2.27, O 2.41", "next_site_eV": 1.48, "neighbours_there_Å": "O 2.16, O 2.27", "guest_moves_Å": 6.1, "film's_largest_move_Å": 0.2, "lesser_sites_passed": 2}, {"top_eV": 2.69, "neighbours_at_the_top_Å": "O 1.85, O 2.07, O 2.08", "next_site_eV": 1.54, "neighbours_there_Å": "O 1.78, O 1.88, O 1.91, O 2.33, Si 2.35", "guest_moves_Å": 3.6, "film's_largest_move_Å": 1.3}, {"top_eV": 1.84, "neighbours_at_the_top_Å": "O 1.78, O 1.86, O 1.90, O 2.10, Si 2.30, O 2.30", "next_site_eV": 1.59, "neighbours_there_Å": "O 1.71, O 1.71, O 1.92, O 2.02, Si 2.45", "guest_moves_Å": 1.0, "film's_largest_move_Å": 1.0}, {"top_eV": 1.83, "neighbours_at_the_top_Å": "O 1.69, O 1.69, O 1.89, O 1.95, Si 2.83", "next_site_eV": 0.76, "neighbours_there_Å": "O 1.67, O 1.74, O 1.91, O 1.91, O 2.21", "guest_moves_Å": 0.5, "film's_largest_move_Å": 1.2}, {"top_eV": 1.78, "top_is": "a site with next to no barrier beside it", "neighbours_at_the_top_Å": "O 1.72, O 1.75, O 1.85, O 2.00, O 2.01", "next_site_eV": 1.78, "neighbours_there_Å": "O 1.72, O 1.75, O 1.85, O 2.00, O 2.01", "guest_moves_Å": 2.4, "film's_largest_move_Å": 0.6, "lesser_sites_passed": 2}], "film's_bonds_changed_at_the_end": {"broken": {"Si–O": 1}, "made": {"Si–O": 1}}, "lasting_change_in_the_film_eV": 0.0}}, "cell 2": {"search": "6 paths that a learned potential proposed, 287 pulls and 25 bands met 106 sites and 20 converged saddles, in 9,745 force calls, of which the last 3,965 gained little or nothing.", "barrier_eV": {"r²SCAN": 2.44, "r²SCAN+rVV10": 2.43, "PBEsol": 2.05, "HSE06": 2.39, "DD-PBE0": 2.44}, "r²SCAN": {"lowest_site": {"film's_bonds_changed": {"broken": {"Si–O": 2}}, "neighbours_Å": "O 1.69, O 1.71, O 1.92, O 2.04, O 2.27", "guest's_Bader_charge_e": 2.6, "cell's_moment_μB": 0, "highest_filled_level": {"over_the_film's_valence_edge_eV": 0.03, "share_on_the_guest": 0.01}, "lowest_empty_level": {"over_the_film's_valence_edge_eV": 4.55, "share_on_the_guest": 0.0}, "film's_strain_energy_eV": 11.09, "atoms_within_3.6_Å_of_the_guest_xyz": "O -0.07 1.54 -0.70; O -0.80 -1.42 -0.51; O 1.61 -0.39 0.98; O -1.37 0.30 1.47; O 1.73 -0.40 -1.41; Si 2.72 -1.06 -0.25; O 0.28 2.27 2.00; Si -0.93 2.83 -1.07; Si -1.42 -2.23 -1.76; Si -1.20 1.73 2.40; Si -2.70 -0.77 1.67; Si 2.03 -0.28 2.63; O 0.68 -0.80 3.31; Si 1.86 -0.31 -3.06; O -1.28 -1.34 -3.08"}, "highest_top": {"distance_from_the_lowest_site_Å": 10.7, "film's_bonds_changed_since_then": {"made": {"Si–O": 2}}, "neighbours_Å": "O 1.89, O 2.01, O 2.03, Si 2.41", "guest's_Bader_charge_e": 1.76, "cell's_moment_μB": 0, "highest_filled_level": {"over_the_film's_valence_edge_eV": 2.1, "share_on_the_guest": 0.39}, "film's_strain_energy_eV": 3.25, "atoms_within_3.6_Å_of_the_guest_xyz": "O 0.56 1.05 -1.47; O 0.38 1.34 1.44; O 1.42 -0.82 1.21; Si 0.00 -2.09 1.19; O -1.79 0.47 -1.77; Si 1.74 0.49 2.10; O -1.38 -1.54 1.88; Si -0.54 0.79 -2.75; Si 2.17 1.57 -1.47; O 2.97 0.24 -1.07; O 2.20 -2.31 -0.99; Si -0.45 2.78 1.86; O -2.20 -2.21 -1.39; O -0.40 -3.38 0.32; Si -2.84 -0.81 -1.84; O 2.27 2.70 -0.34; O -0.17 -0.56 -3.51"}, "hops": [{"top_eV": 1.71, "neighbours_at_the_top_Å": "O 1.64, O 1.77, O 1.79, O 2.31", "next_site_eV": 0.86, "neighbours_there_Å": "O 1.66, O 1.77, O 1.79, O 1.86", "guest_moves_Å": 2.0, "film's_largest_move_Å": 1.6}, {"top_eV": 2.2, "neighbours_at_the_top_Å": "O 1.75, O 1.93, O 1.98, O 2.06, Si 2.20", "next_site_eV": 0.14, "neighbours_there_Å": "O 1.69, O 1.70, O 2.04, Si 2.42", "guest_moves_Å": 1.1, "film's_largest_move_Å": 2.3, "lesser_sites_passed": 1}, {"top_eV": 1.96, "neighbours_at_the_top_Å": "O 1.73, O 1.86, O 2.00", "next_site_eV": 0.99, "neighbours_there_Å": "O 2.01, O 2.46", "guest_moves_Å": 2.0, "film's_largest_move_Å": 1.5}, {"top_eV": 2.17, "neighbours_at_the_top_Å": "O 1.93", "next_site_eV": 1.06, "neighbours_there_Å": "O 2.23, O 2.45", "guest_moves_Å": 4.7, "film's_largest_move_Å": 0.1}, {"top_eV": 1.86, "neighbours_at_the_top_Å": "O 1.99, O 2.30", "next_site_eV": 0.91, "neighbours_there_Å": "O 2.17", "guest_moves_Å": 5.6, "film's_largest_move_Å": 0.1, "lesser_sites_passed": 3}, {"top_eV": 2.44, "neighbours_at_the_top_Å": "O 1.89, O 2.01, O 2.03, Si 2.41", "next_site_eV": 1.1, "neighbours_there_Å": "O 1.69, O 1.86, O 1.93, Si 2.36", "guest_moves_Å": 6.4, "film's_largest_move_Å": 1.4, "lesser_sites_passed": 2}], "film's_bonds_changed_at_the_end": {"broken": {"Si–O": 1}, "made": {"Si–O": 2}}, "lasting_change_in_the_film_eV": 0.0}}}, "run_times": ["further relaxations at one charge, in r²SCAN at the searches' cutoff, in our DFT code, 2 runs (121 atoms): 1,079 to 1,143 s each on 8 vCPUs (AMD EPYC, Intel Xeon).", "a stretch of the search for hops, in r²SCAN at the searches' cutoff, in our DFT code, 10 runs (121 atoms): 438 to 7,812 s each on 8 vCPUs (AMD EPYC, Intel Xeon).", "searches for saddles and their ends with a learned potential, and not DFT, 4 runs (121 atoms): 608 to 728 s each on one shared H100.", "saddles from proposed paths, in r²SCAN at the searches' cutoff, in our DFT code, 2 runs (121 atoms): 1,633 to 2,557 s each on 8 vCPUs (AMD EPYC).", "single points in r²SCAN, with the search for lower states, in our DFT code, 6 runs (120 to 121 atoms): 271 to 599 s each on 8 vCPUs (AMD EPYC, Intel Xeon).", "single points in r²SCAN, then r²SCAN+rVV10, then PBEsol, with the search for lower states, in our DFT code, 5 runs (121 atoms): 76 to 158 s each on 8 vCPUs (AMD EPYC, Intel Xeon).", "single points in HSE06, then DD-PBE0, with the search for lower states, in our DFT code, 5 runs (121 atoms): 13 to 22 s each on one H200.", "relaxations of the film with the guest taken out, in r²SCAN at the searches' cutoff, in our DFT code, 2 runs (120 atoms): 185 to 342 s each on 4 vCPUs (AMD EPYC).", "single point with r²SCAN, then the RPA, in our DFT code, 3 runs (121 atoms): 39 to 43 s each on one H200.", "bands that could complete a lower chain, in r²SCAN at the searches' cutoff, in our DFT code (121 atoms): 70 s on one H100."]}